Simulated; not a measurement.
{"material": "amorphous Hf₆₅Sc₃₅ oxynitride with 50% N", "nominal_atomic_percent": {"Hf": 26.42, "N": 29.67, "O": 29.67, "Sc": 14.23}, "how_its_cells_were_made": "The learned potential PET-MAD-S 1.6 cooled 6 melts of about 101 atoms (starting temperature 4400 to 4500 K) at 97 to 290 K/ps, with its pressure corrected to DFT's, to 45% of their starting temperature, and then to 300 K in a few ps. VASP, in r²SCAN+rVV10 without spin, then relaxed each glass's atoms and volume at 0 K. Springs kept the hot anions from pairing. So fast a quench leaves more disorder than a real glass has, and the composition may really crystallise or unmix.", "cells": 6, "density": {"method": "The volume that VASP's r²SCAN+rVV10 gave after the learned potential's quench.", "known_error": "It was 4% from the measured density (root mean square) in 45 oxide glasses and dense films.", "g_per_cm3": 8.14}, "thermal_conductivity": {"method": "Calculated by the harmonic theory of Allen and Feldman, in r²SCAN+rVV10 without spin, by our plane-wave PAW DFT code. That relaxed each cell's atoms again at its volume, to 0.003 eV/Å, and found its force constants by perturbation theory, at 500 eV and Γ. They were interpolated to 4×4×4 wavevectors, with the long-ranged forces of the Born charges. A mode's diffusivity sums its couplings to the others by the heat flux, and we gave that sum's delta function a Gaussian's standard deviation of 1.1 to 1.2 meV, which is four spacings of the lower half of the modes. The modes have Bose–Einstein statistics, and the structure is frozen at every temperature. Anharmonicity, the long free paths of sound waves, any electrons' heat and a film's interfaces are left out.", "known_error": "It usually reads low, and it failed its check on films. For about 55 bulk oxide glasses at room temperature, it gave a median 0.8 of the measured value, and 0.65 to 1.1 for eight in ten. About a quarter of those were measured as diffusivities, which we multiplied by our own heat capacities. For 19 oxide and nitride films the median was 0.8 too, but that range was 0.5 to 1.6, and it predicted the changes between one laboratory's films no better than assuming none. In–Zn and In–Ga–Zn oxides read 0.45 to 0.75, and no oxide of Hf or Zr could be checked. Other temperatures are nearly unchecked, and the cold values can be much lower still, as Si₃N₄'s was at 100 K.", "numerical_tests": "In tests on three to fourteen oxide cells each, other k-points, a higher cutoff or HSE06 moved the value at 300 K by under 2%. Twice the atoms moved Al₂O₃'s by 2%, and SiO₂'s by −1 ± 8%. VASP's force constants, with our own sum, agreed within 3% in two cells.", "cautions": ["Some of these results are doubtful; see the notes after them."], "at_300_k_w_per_m_k": 0.813, "its_standard_error_over_the_cells": 0.02, "by_cell_at_300_k_w_per_m_k": {"1": 0.802, "2": 0.839, "3": 0.84, "4": 0.754, "5": 0.791, "6": 0.855}, "thermal_diffusivity_at_300_k_mm2_per_s": 0.331, "by_temperature_w_per_m_k": {"100 K": 0.396, "150 K": 0.549, "200 K": 0.666, "250 K": 0.752, "300 K": 0.813, "400 K": 0.89, "500 K": 0.933, "600 K": 0.958}, "notes_on_the_results": {"cautions": ["In cell 4, the Bragg reflections are near or over our limit for a glass, so there may be some crystalline order."]}}, "minimum_thermal_conductivity": {"method": "Cahill and Pohl's formula, for comparison, with the speeds of sound from Voigt's averages of VASP's r²SCAN+rVV10 elastic constants. For those a learned potential proposed how the ions follow a strain.", "known_error": "For about 75 oxides and nitrides, the value at 300 K was a median 1.0 times the measured one, and 0.7 to 1.6 for eight in ten. Such cells' Young's moduli average about a fifth under the measured ones, so the speeds are probably a tenth low.", "longitudinal_and_transverse_speeds_km_per_s": [5.31, 2.81], "at_300_k_w_per_m_k": 0.98, "at_high_temperature_w_per_m_k": 1.1}, "thermodynamics": {"method": "Our harmonic sums over the same r²SCAN+rVV10 modes of our DFT code, at constant volume.", "known_error": "They weren't checked against measurements. They leave out anharmonicity, expansion, the glass transition and the configurational entropy.", "heat_capacity_j_per_g_k": {"100 K": 0.124, "150 K": 0.187, "200 K": 0.237, "250 K": 0.274, "300 K": 0.302, "400 K": 0.337, "500 K": 0.356, "600 K": 0.368}, "vibrational_entropy_at_300_k_j_per_k_and_mole_of_atoms": 19.8, "zero_point_energy_mev_per_atom": 68.1}, "vibrations": {"method": "Our sums over the same harmonic r²SCAN+rVV10 modes and Allen–Feldman diffusivities of our DFT code, with the cells pooled. A participation ratio is 1 where all atoms share a mode's energy equally.", "known_error": "They weren't checked against measurements. In four cells of various glasses, VASP's wavenumbers agreed within about 5 cm⁻¹ (root mean square). So small a cell describes the lowest band poorly, and overstates a localised mode's participation ratio.", "columns": ["per cent of the modes", "their mean diffusivity in mm²/s", "per cent of the conductivity at 300 K", "their mean participation ratio at Γ", "per cent of the infrared intensity at Γ, by the Born charges of every cell"], "by_wavenumber_per_cm": {"0 to 50": [1.4, 1.036, 5.9, 0.18, 0.1], "50 to 100": [7.7, 0.499, 15.2, 0.22, 0.8], "100 to 150": [10.6, 0.364, 14.9, 0.24, 1.3], "150 to 200": [8.8, 0.323, 10.8, 0.3, 2.5], "200 to 250": [7.1, 0.271, 7.0, 0.31, 4.9], "250 to 300": [6.8, 0.253, 6.0, 0.3, 8.2], "300 to 350": [7.3, 0.278, 6.6, 0.32, 13.4], "350 to 400": [7.3, 0.298, 6.7, 0.35, 17.4], "400 to 450": [7.5, 0.313, 6.7, 0.32, 13.6], "450 to 500": [7.5, 0.299, 5.9, 0.32, 12.5], "500 to 550": [6.6, 0.285, 4.6, 0.3, 9.6], "550 to 600": [5.5, 0.282, 3.4, 0.27, 5.7], "600 to 650": [4.3, 0.257, 2.2, 0.26, 3.7], "650 to 700": [3.6, 0.29, 1.9, 0.23, 2.1], "700 to 750": [3.4, 0.27, 1.5, 0.2, 1.9], "750 to 800": [2.7, 0.144, 0.6, 0.12, 1.0], "800 to 850": [1.4, 0.067, 0.1, 0.06, 1.1], "850 to 900": [0.4, 0.043, 0.0, 0.04, 0.2]}}, "dielectric_response": {"method": "Perturbation theory in r²SCAN+rVV10 by our DFT code, on a shifted 2×2×2 mesh, with the ions' part from the harmonic modes at Γ. One soft mode can dominate that part in a cell, so these are medians over every cell.", "known_error": "These weren't themselves checked against measurements. In 356 oxide cells both constants were a median 2% above those of a method in VASP, whose static constant erred by about 25% against measured oxides. That one was 1.6 to 1.8 times too high for five of nine films with much La or Zr, and only 0.4 to 0.6 of the four highest measured constants, those of Nb₂O₅, SrTa₂O₆, LaLuO₃ and a bismuth borate.", "electronic_dielectric_constant": 5.96, "static_dielectric_constant": 26.1, "mean_born_charges_e": {"Hf": 4.75, "N": -3.34, "O": -2.72, "Sc": 3.8}}, "notes_on_the_results": {"remarks": ["1 of the 6 melts showed Bragg peaks at first, and ended amorphous only when cooled again, faster."]}, "run_times": ["r²SCAN+rVV10 relaxation, perturbation theory with a field and Allen–Feldman sums in our DFT code, 6 runs (98 to 103 atoms): 780 to 985 s each on 16 vCPUs (AMD EPYC)."]}